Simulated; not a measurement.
{"material": "amorphous Zr₆₂Hf₃₈ oxynitride with 38% N", "nominal_atomic_percent": {"Hf": 14.18, "N": 23.82, "O": 38.87, "Zr": 23.13}, "how_its_cells_were_made": "The learned potential PET-MAD-S 1.6 cooled 6 melts of about 101 atoms (starting temperature 4300 to 4500 K) at 98 to 850 K/ps, with its pressure corrected to DFT's, to 45% of their starting temperature, and then to 300 K in a few ps. VASP, in r²SCAN+rVV10 without spin, then relaxed each glass's atoms and volume at 0 K. Springs kept the hot anions from pairing. So fast a quench leaves more disorder than a real glass has, and the composition may really crystallise or unmix.", "cell": "Number 5 of 6. One cell's values scatter about the glass's.", "atoms_in_the_cell": {"Hf": 14, "N": 24, "O": 40, "Zr": 24}, "structure": {"method": "A learned potential's quench, last relaxed in r²SCAN+rVV10 by our DFT code.", "cubic_cell_side_angstrom": 11.037, "positions_angstrom": {"Hf": [[8.62, 3.79, 1.3], [10.76, 5.96, 3.74], [9.47, 2.18, 6.53], [10.79, 9.57, 2.64], [2.6, 6.55, 0.86], [3.1, 1.17, 2.92], [4.82, 6.76, 8.98], [2.77, 4.58, 3.41], [7.98, 4.8, 4.39], [0.23, 1.38, 3.95], [10.14, 7.33, 0.25], [8.32, 1.06, 2.77], [8.0, 8.04, 2.58], [0.52, 9.87, 6.46]], "N": [[5.92, 4.84, 4.73], [4.6, 2.6, 2.45], [8.12, 1.61, 7.91], [1.25, 9.65, 9.09], [0.07, 10.29, 4.55], [10.12, 7.61, 2.65], [6.51, 2.14, 9.63], [6.93, 10.44, 6.13], [9.75, 7.63, 9.31], [8.85, 10.09, 2.86], [9.42, 6.01, 5.31], [1.2, 0.38, 1.95], [2.42, 2.78, 7.69], [9.78, 2.82, 10.8], [5.1, 6.64, 6.87], [5.87, 7.57, 10.7], [4.52, 8.65, 5.2], [4.18, 5.95, 2.26], [5.7, 9.18, 8.42], [2.18, 11.01, 7.06], [10.76, 3.01, 7.97], [7.07, 6.16, 2.62], [3.86, 5.61, 10.53], [3.17, 7.82, 8.46]], "O": [[7.95, 10.44, 9.54], [0.97, 1.05, 10.34], [0.02, 9.17, 0.64], [6.65, 0.71, 3.66], [8.3, 8.21, 0.57], [2.08, 1.18, 4.62], [3.51, 3.36, 4.97], [9.62, 8.81, 6.53], [3.8, 2.43, 10.67], [7.59, 3.1, 3.21], [6.71, 4.07, 0.58], [2.87, 8.51, 0.92], [5.81, 0.03, 0.58], [0.1, 5.71, 7.91], [1.18, 7.94, 6.6], [10.5, 0.41, 7.19], [9.47, 5.38, 0.29], [9.21, 1.09, 4.72], [8.07, 3.55, 6.02], [1.29, 3.85, 10.43], [3.56, 10.42, 10.43], [0.99, 6.71, 10.62], [3.54, 6.02, 4.77], [4.02, 10.45, 2.49], [5.11, 4.53, 8.45], [2.7, 5.38, 7.19], [10.1, 2.12, 2.32], [7.77, 1.71, 0.96], [5.48, 2.73, 6.49], [1.23, 5.05, 4.77], [9.58, 4.65, 2.94], [4.55, 0.57, 7.81], [7.41, 8.37, 4.62], [1.43, 5.73, 2.3], [1.76, 2.93, 2.53], [0.1, 2.79, 5.36], [5.91, 8.7, 2.5], [8.49, 4.75, 8.52], [7.53, 7.31, 7.84], [4.47, 0.85, 4.63]], "Zr": [[3.18, 7.37, 6.26], [1.05, 4.19, 6.7], [4.85, 9.39, 0.79], [0.61, 2.35, 0.82], [3.18, 3.85, 9.55], [6.23, 8.38, 6.58], [7.64, 8.45, 9.64], [5.6, 2.05, 0.49], [8.41, 1.37, 9.97], [5.33, 6.67, 3.87], [3.44, 1.5, 6.33], [4.52, 4.64, 6.37], [3.44, 9.95, 8.5], [1.09, 7.66, 8.77], [6.49, 0.14, 8.0], [10.26, 4.44, 9.51], [5.76, 5.8, 0.91], [6.95, 3.42, 8.01], [8.7, 9.99, 5.16], [9.37, 6.79, 7.26], [0.96, 1.31, 8.32], [1.61, 10.24, 0.08], [5.4, 10.11, 4.02], [5.68, 2.62, 4.15]]}}, "density": {"method": "The volume that VASP's r²SCAN+rVV10 gave after the learned potential's quench.", "known_error": "It was 4% from the measured density (root mean square) in 45 oxide glasses and dense films.", "g_per_cm3": 7.0}, "thermal_conductivity": {"method": "Calculated by the harmonic theory of Allen and Feldman, in r²SCAN+rVV10 without spin, by our plane-wave PAW DFT code. That relaxed the cell's atoms again at its volume, to 0.003 eV/Å, and found its force constants by perturbation theory, at 500 eV and Γ. They were interpolated to 4×4×4 wavevectors, with the long-ranged forces of the Born charges. A mode's diffusivity sums its couplings to the others by the heat flux, and we gave that sum's delta function a Gaussian's standard deviation of 1.1 meV, which is four spacings of the lower half of the modes. The modes have Bose–Einstein statistics, and the structure is frozen at every temperature. Anharmonicity, the long free paths of sound waves, any electrons' heat and a film's interfaces are left out.", "known_error": "It usually reads low, and it failed its check on films. For about 55 bulk oxide glasses at room temperature, it gave a median 0.8 of the measured value, and 0.65 to 1.1 for eight in ten. About a quarter of those were measured as diffusivities, which we multiplied by our own heat capacities. For 19 oxide and nitride films the median was 0.8 too, but that range was 0.5 to 1.6, and it predicted the changes between one laboratory's films no better than assuming none. In–Zn and In–Ga–Zn oxides read 0.45 to 0.75, and no oxide of Hf or Zr could be checked. Other temperatures are nearly unchecked, and the cold values can be much lower still, as Si₃N₄'s was at 100 K.", "cautions": ["Some of these results are doubtful; see the notes after them."], "at_300_k_w_per_m_k": 0.894, "along_x_y_and_z_at_300_k_w_per_m_k": [0.87, 0.923, 0.89], "by_temperature_w_per_m_k": {"100 K": 0.434, "150 K": 0.609, "200 K": 0.738, "250 K": 0.829, "300 K": 0.894, "400 K": 0.975, "500 K": 1.02, "600 K": 1.05}, "notes_on_the_results": {"cautions": ["In this cell, some interpolated modes away from Γ are imaginary, and are left out."]}}, "dielectric_response": {"method": "Perturbation theory in r²SCAN+rVV10 by our DFT code, on a shifted 2×2×2 mesh, with the ions' part from the harmonic modes at Γ. One soft mode can dominate that part in a cell.", "known_error": "These weren't themselves checked against measurements. In 356 oxide cells both constants were a median 2% above those of a method in VASP, whose static constant erred by about 25% against measured oxides. That one was 1.6 to 1.8 times too high for five of nine films with much La or Zr, and only 0.4 to 0.6 of the four highest measured constants, those of Nb₂O₅, SrTa₂O₆, LaLuO₃ and a bismuth borate.", "electronic_dielectric_constant": 5.84, "static_dielectric_constant": 43.7, "mean_born_charges_e": {"Hf": 5.01, "N": -3.35, "O": -2.74, "Zr": 4.99}}, "notes_on_the_results": {"remarks": ["3 of the 6 melts showed Bragg peaks at first, and ended amorphous only when cooled again, faster."]}, "run_times": ["r²SCAN+rVV10 relaxation, perturbation theory with a field and Allen–Feldman sums in our DFT code (102 atoms): 717 s on 16 vCPUs (AMD EPYC)."]}